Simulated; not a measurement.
{"formula": "Sr2Pd4GeP3", "space_group": "P-4m2", "property": "plasma frequency and Fermi velocity", "method": {"name": "r²SCAN", "program": "The DFT code and BoltzTraP2 26.3.1", "known_error": "In our tests on 28 metals, its plasma frequencies missed the measured ones by 13% in the median and were mostly too high, most of all in the magnets Fe and FeSn, at 1.7 and 2.6 times the measured."}, "notes": ["BoltzTraP2 interpolated the bands from 680 irreducible k-points. The sums over the Fermi surface are at 300 K, without spin–orbit coupling. The plasma frequency is Drude's, unscreened. All electrons are taken to have one mean free path λ, which isn't calculated. Correlations that make electrons heavier are left out."], "structure": {"cell": {"a": 4.296, "c": 9.999}, "sites": [["Sr", "2g", 0, 0.5, 0.2484], ["Pd", "1a", 0, 0, 0], ["Pd", "1b", 0.5, 0.5, 0], ["Pd", "2g", 0, 0.5, 0.6293], ["Ge", "1c", 0.5, 0.5, 0.5], ["P", "1d", 0, 0, 0.5], ["P", "2g", 0, 0.5, 0.8718]], "relaxed_in": "r²SCAN", "starting_structure": "a calculated one from the Alexandria database"}, "values": {"plasma_frequency_eV": 4.32, "rms_fermi_velocity_1e5_m_per_s": 4.87, "resistivity_times_mean_free_path_1e-16_ohm_m2": 13.9, "lowest_plasma_frequency_eV": 3.46, "highest_plasma_frequency_eV": 4.69, "resistivity_times_mean_free_path_along_best_axis_1e-16_ohm_m2": 11.9, "resistivity_times_mean_free_path_along_worst_axis_1e-16_ohm_m2": 21.0}, "ground_state": {"method": "r²SCAN", "program": "dft", "energy_above_hull_meV_per_atom": 74, "magnetic_order": "none"}, "notes_on_the_results": {"notes": ["The plasma frequency is 4.69 eV in the ab plane and 3.46 along c, with a root mean square of 4.32. On their own k-mesh, these sums have 0.56 states per eV and atom at the Fermi level.", "The resistivity times λ is 11.9 × 10⁻¹⁶ Ω m² in the ab plane and 21.0 along c, with a harmonic mean of 13.9."]}, "run_times": {"this_property": ["r²SCAN single point with band energies (10 atoms, 256 k-points, bands at 50 k-points): 27 s on 4 vCPUs (AMD EPYC).", "r²SCAN single point with band energies, 6 runs (10 atoms, 256 k-points): from 13 s (bands at 288 k-points) to 30 s (bands at 320 k-points) on 16 vCPUs (AMD EPYC), summing to 2.2 min.", "BoltzTraP2, band interpolation and Boltzmann transport, 4 runs (10 atoms, 6 bands): from 7 s (126 irreducible k-points) to 12 s (50 irreducible k-points) on 4 vCPUs (AMD EPYC), summing to 36 s.", "Together these used 40 vCPU-minutes."]}}